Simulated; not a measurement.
{"series": "on α-cristobalite SiO₂(101) with 4.9 single silanols per nm²: first InMe₃ binds at O–H and loses Me as CH₄; then H₂O replaces the grafted group's Me with OH, releasing CH₄ (twice); and in this step M(NMe₂)₄ binds at the grafted group's O–H and loses NMe₂ as HNMe₂", "what_changes": "the central atom M", "about": "These values are gathered from the members' own records, and the series may have further members that aren't given here. A pair of members is compared in the methods that have both. The methods disagree on it if two put it in opposite orders, each by more than any stated margin, and it's otherwise too close to tell if one is within that margin. Signs are counted likewise. A percentage is null where the mean size is within the margin. Agreement between methods doesn't show that they're right.", "quantities": [{"quantity": "the largest rise on the whole way from the reactants to the products, any desorption included, in eV", "methods_and_checks": ["Plane-wave PAW DFT on slabs in VASP 6.6.1, with no zero-point terms. A learned potential proposed the structures, r²SCAN+rVV10 converged them, and any other method is a single point on those. This sort of step missed our check against measurements. Against 4 measured apparent activation energies, of silanes with silica's OH and of water with Al–CH₃, with zero-point terms added, r²SCAN+rVV10 was off by 0.27 eV on average (31% of their mean size), and too low in 2. On the same structures the error was 0.26 eV (30%) in HSE06-D3(BJ), 0.28 eV (33%) in rev-vdW-DF2, 0.48 eV (56%) in RPBE. Of 5 differences over 0.3 eV between those cases, r²SCAN+rVV10 had the right sign in 3, and was off by 0.45 eV (55%) on average. One reference was measured in supercritical CO₂, and one is our slope through two measured rates. No barrier of a metal precursor, or on a nitride, was checked. As a rough test of energies, one molecule's ligand exchanges in r²SCAN+rVV10 released this share of a whole cycle's measured heat, which includes the film's condensation: 72% for Al₂O₃. These checks, and any counts of repeated searches, are from calculations in our DFT code, another code. On our DFT code's structures for 81 cases, VASP's barriers and energies differed from that code's by a mean 0.016 eV in r²SCAN+rVV10 (1.4% of their mean size), by 0.009 eV or less in HSE06-D3(BJ) and RPBE (under 1%), and by 0.031 eV in rev-vdW-DF2 (3%). In the 38 quickest of 64 cases that were repeated whole, r²SCAN+rVV10's values differed by a median 0.013 eV (1%). But three of those searches ended with another path or site, and had values up to fourfold, or 1.5 eV, apart. RPBE has no dispersion term, so can put a state that dispersion binds, as it does a large adsorbed molecule, far too high. The methods' agreement is therefore also counted without it."], "members": [{"member": "Sn", "note": "Its own record lists a doubt. It counts from a metastable hydroxide, unlike some other steps on grafted hydroxides, so a difference from those can be that of their forms. In such a lowest product the bridging O usually keeps an H, and the graft can gain a further bond to the surface, which the value includes.", "r²SCAN+rVV10": 0.79, "HSE06-D3(BJ)": 0.6, "rev-vdW-DF2": 0.64, "RPBE": 0.41}, {"member": "Zr", "note": "Its own record lists a doubt. Its largest rise ends at a product far above its lowest. It counts from a metastable hydroxide, unlike some other steps on grafted hydroxides, so a difference from those can be that of their forms. In such a lowest product the bridging O usually keeps an H, and the graft can gain a further bond to the surface, which the value includes.", "r²SCAN+rVV10": 1.46, "HSE06-D3(BJ)": 1.38, "rev-vdW-DF2": 1.35, "RPBE": 0.28}], "agreement": {"margin": 0.03, "all methods but RPBE": {"on_each_member's_sign": {"agree": 2, "disagree": 0}, "on_each_pair's_order": {"agree": 1, "disagree": 0}}, "all methods": {"on_each_member's_sign": {"agree": 2, "disagree": 0}, "on_each_pair's_order": {"agree": 0, "disagree": 1}}, "HSE06-D3(BJ) against r²SCAN+rVV10": {"on_each_member's_sign": {"agree": 2, "disagree": 0}, "on_each_pair's_order": {"agree": 1, "disagree": 0}, "mean_difference": -0.135, "mean_absolute_difference_as_percent_of_the_mean_size": 12.0, "mean_absolute_difference_in_changes_between_members_as_percent_of_their_mean_size": 16.4}, "rev-vdW-DF2 against r²SCAN+rVV10": {"on_each_member's_sign": {"agree": 2, "disagree": 0}, "on_each_pair's_order": {"agree": 1, "disagree": 0}, "mean_difference": -0.13, "mean_absolute_difference_as_percent_of_the_mean_size": 11.6, "mean_absolute_difference_in_changes_between_members_as_percent_of_their_mean_size": 6.0}, "RPBE against r²SCAN+rVV10": {"on_each_member's_sign": {"agree": 2, "disagree": 0}, "on_each_pair's_order": {"agree": 0, "disagree": 1}, "mean_difference": -0.78, "mean_absolute_difference_as_percent_of_the_mean_size": 69.3, "mean_absolute_difference_in_changes_between_members_as_percent_of_their_mean_size": 119.4}}}, {"quantity": "the adsorption energy, in eV", "methods_and_checks": ["Plane-wave PAW DFT on slabs in VASP 6.6.1, with no zero-point terms. A learned potential proposed the structures, r²SCAN+rVV10 converged them, and any other method is a single point on those. This sort of step missed our check against measurements. Against 4 measured apparent activation energies, of silanes with silica's OH and of water with Al–CH₃, with zero-point terms added, r²SCAN+rVV10 was off by 0.27 eV on average (31% of their mean size), and too low in 2. On the same structures the error was 0.26 eV (30%) in HSE06-D3(BJ), 0.28 eV (33%) in rev-vdW-DF2, 0.48 eV (56%) in RPBE. Of 5 differences over 0.3 eV between those cases, r²SCAN+rVV10 had the right sign in 3, and was off by 0.45 eV (55%) on average. One reference was measured in supercritical CO₂, and one is our slope through two measured rates. No barrier of a metal precursor, or on a nitride, was checked. As a rough test of energies, one molecule's ligand exchanges in r²SCAN+rVV10 released this share of a whole cycle's measured heat, which includes the film's condensation: 72% for Al₂O₃. These checks, and any counts of repeated searches, are from calculations in our DFT code, another code. On our DFT code's structures for 81 cases, VASP's barriers and energies differed from that code's by a mean 0.016 eV in r²SCAN+rVV10 (1.4% of their mean size), by 0.009 eV or less in HSE06-D3(BJ) and RPBE (under 1%), and by 0.031 eV in rev-vdW-DF2 (3%). In the 38 quickest of 64 cases that were repeated whole, r²SCAN+rVV10's values differed by a median 0.013 eV (1%). But three of those searches ended with another path or site, and had values up to fourfold, or 1.5 eV, apart. RPBE has no dispersion term, so can put a state that dispersion binds, as it does a large adsorbed molecule, far too high. The methods' agreement is therefore also counted without it."], "members": [{"member": "Sn", "note": "Its own record lists a doubt. It counts from a metastable hydroxide, unlike some other steps on grafted hydroxides, so a difference from those can be that of their forms. In such a lowest product the bridging O usually keeps an H, and the graft can gain a further bond to the surface, which the value includes.", "r²SCAN+rVV10": -2.29, "HSE06-D3(BJ)": -2.04, "rev-vdW-DF2": -2.02, "RPBE": -0.38}, {"member": "Zr", "note": "Its own record lists a doubt. Its largest rise ends at a product far above its lowest. It counts from a metastable hydroxide, unlike some other steps on grafted hydroxides, so a difference from those can be that of their forms. In such a lowest product the bridging O usually keeps an H, and the graft can gain a further bond to the surface, which the value includes.", "r²SCAN+rVV10": -2.35, "HSE06-D3(BJ)": -2.2, "rev-vdW-DF2": -2.06, "RPBE": -0.32}], "agreement": {"margin": 0.03, "all methods but RPBE": {"on_each_member's_sign": {"agree": 2, "disagree": 0}, "on_each_pair's_order": {"agree": 1, "disagree": 0}}, "all methods": {"on_each_member's_sign": {"agree": 2, "disagree": 0}, "on_each_pair's_order": {"agree": 0, "disagree": 1}}, "HSE06-D3(BJ) against r²SCAN+rVV10": {"on_each_member's_sign": {"agree": 2, "disagree": 0}, "on_each_pair's_order": {"agree": 1, "disagree": 0}, "mean_difference": 0.2, "mean_absolute_difference_as_percent_of_the_mean_size": 8.6, "mean_absolute_difference_in_changes_between_members_as_percent_of_their_mean_size": 166.7}, "rev-vdW-DF2 against r²SCAN+rVV10": {"on_each_member's_sign": {"agree": 2, "disagree": 0}, "on_each_pair's_order": {"agree": 1, "disagree": 0}, "mean_difference": 0.28, "mean_absolute_difference_as_percent_of_the_mean_size": 12.1, "mean_absolute_difference_in_changes_between_members_as_percent_of_their_mean_size": 33.3}, "RPBE against r²SCAN+rVV10": {"on_each_member's_sign": {"agree": 2, "disagree": 0}, "on_each_pair's_order": {"agree": 0, "disagree": 1}, "mean_difference": 1.97, "mean_absolute_difference_as_percent_of_the_mean_size": 84.9, "mean_absolute_difference_in_changes_between_members_as_percent_of_their_mean_size": 200.0}}}, {"quantity": "the reaction energy, in eV", "methods_and_checks": ["Plane-wave PAW DFT on slabs in VASP 6.6.1, with no zero-point terms. A learned potential proposed the structures, r²SCAN+rVV10 converged them, and any other method is a single point on those. This sort of step missed our check against measurements. Against 4 measured apparent activation energies, of silanes with silica's OH and of water with Al–CH₃, with zero-point terms added, r²SCAN+rVV10 was off by 0.27 eV on average (31% of their mean size), and too low in 2. On the same structures the error was 0.26 eV (30%) in HSE06-D3(BJ), 0.28 eV (33%) in rev-vdW-DF2, 0.48 eV (56%) in RPBE. Of 5 differences over 0.3 eV between those cases, r²SCAN+rVV10 had the right sign in 3, and was off by 0.45 eV (55%) on average. One reference was measured in supercritical CO₂, and one is our slope through two measured rates. No barrier of a metal precursor, or on a nitride, was checked. As a rough test of energies, one molecule's ligand exchanges in r²SCAN+rVV10 released this share of a whole cycle's measured heat, which includes the film's condensation: 72% for Al₂O₃. These checks, and any counts of repeated searches, are from calculations in our DFT code, another code. On our DFT code's structures for 81 cases, VASP's barriers and energies differed from that code's by a mean 0.016 eV in r²SCAN+rVV10 (1.4% of their mean size), by 0.009 eV or less in HSE06-D3(BJ) and RPBE (under 1%), and by 0.031 eV in rev-vdW-DF2 (3%). In the 38 quickest of 64 cases that were repeated whole, r²SCAN+rVV10's values differed by a median 0.013 eV (1%). But three of those searches ended with another path or site, and had values up to fourfold, or 1.5 eV, apart. RPBE has no dispersion term, so can put a state that dispersion binds, as it does a large adsorbed molecule, far too high. The methods' agreement is therefore also counted without it."], "members": [{"member": "Sn", "note": "Its own record lists a doubt. In RPBE another of its products lies lower. It counts from a metastable hydroxide, unlike some other steps on grafted hydroxides, so a difference from those can be that of their forms. In such a lowest product the bridging O usually keeps an H, and the graft can gain a further bond to the surface, which the value includes.", "r²SCAN+rVV10": -1.95, "HSE06-D3(BJ)": -1.7, "rev-vdW-DF2": -1.67, "RPBE": -0.21}, {"member": "Zr", "note": "Its own record lists a doubt. In RPBE another of its products lies lower. Its largest rise ends at a product far above its lowest. It counts from a metastable hydroxide, unlike some other steps on grafted hydroxides, so a difference from those can be that of their forms. In such a lowest product the bridging O usually keeps an H, and the graft can gain a further bond to the surface, which the value includes.", "r²SCAN+rVV10": -2.67, "HSE06-D3(BJ)": -2.5, "rev-vdW-DF2": -2.36, "RPBE": -0.8}], "agreement": {"margin": 0.03, "all methods but RPBE": {"on_each_member's_sign": {"agree": 2, "disagree": 0}, "on_each_pair's_order": {"agree": 1, "disagree": 0}}, "all methods": {"on_each_member's_sign": {"agree": 2, "disagree": 0}, "on_each_pair's_order": {"agree": 1, "disagree": 0}}, "HSE06-D3(BJ) against r²SCAN+rVV10": {"on_each_member's_sign": {"agree": 2, "disagree": 0}, "on_each_pair's_order": {"agree": 1, "disagree": 0}, "mean_difference": 0.21, "mean_absolute_difference_as_percent_of_the_mean_size": 9.1, "mean_absolute_difference_in_changes_between_members_as_percent_of_their_mean_size": 11.1}, "rev-vdW-DF2 against r²SCAN+rVV10": {"on_each_member's_sign": {"agree": 2, "disagree": 0}, "on_each_pair's_order": {"agree": 1, "disagree": 0}, "mean_difference": 0.295, "mean_absolute_difference_as_percent_of_the_mean_size": 12.8, "mean_absolute_difference_in_changes_between_members_as_percent_of_their_mean_size": 4.2}, "RPBE against r²SCAN+rVV10": {"on_each_member's_sign": {"agree": 2, "disagree": 0}, "on_each_pair's_order": {"agree": 1, "disagree": 0}, "mean_difference": 1.8, "mean_absolute_difference_as_percent_of_the_mean_size": 78.1, "mean_absolute_difference_in_changes_between_members_as_percent_of_their_mean_size": 18.1}}}]}